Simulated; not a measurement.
{"formula": "Fe4As5O13", "space_group": "P-1", "property": "electronic permittivity and Born charges", "method": {"name": "HSE06 perturbation theory, with the ions held, on the structure from r²SCAN+U (U = 2.5 eV on Fe), in its magnetic order", "program": "dft", "known_error": "In our tests of HSE06 on 15 magnetic insulators, beside four in which it gave no value or didn't finish, the electronic permittivity was typically 6% from the measured one, and no crystal's mean error was much over 10%, except in two compounds of Eu, whose values were 20 and 51% too high."}, "notes": ["The indices and the reflectance, at normal incidence, hold well below the gap and above the vibrations, and the polarisability is by Clausius and Mossotti's relation. A single permittivity is a mean over directions, and the single index and the reflectance follow from the mean electronic permittivity. The principal indices are listed lowest first, and the birefringence is their spread.", "Tensors have x along a and y in the plane of a and b, and a Born tensor is that of the atom at its site's listed position, with a row for each direction of the field. An element's sites are numbered in the structure's order.", "The structure's stability wasn't tested in HSE06.", "The remaining notes are on the crystal's structure and ground state.", "In our tests on oxides, the gap in r²SCAN with a U missed measured ones by 0.5 eV on average, and was about as often too wide as too narrow.", "r²SCAN+U can choose the wrong magnetic order, or give one to a crystal that really has none."], "caution": "Some of these results are doubtful; see the notes after them.", "values": {"electronic_permittivity": 4.18, "refractive_index": 2.04, "principal_refractive_indices": [1.957, 2.066, 2.105], "birefringence": 0.148, "reflectance_below_the_gap": 0.118, "electronic_polarisability_Å3_per_formula_unit": 37.0, "electronic_permittivity_tensor": [[4.04, 0.27, -0.11], [0.27, 4.2, 0], [-0.11, 0, 4.29]], "born_charges_e": [{"site": "Fe1", "mean": 3.69, "tensor": [[3.77, 0.42, -0.28], [-0.04, 3.24, 0.01], [-0.5, -0.2, 4.06]]}, {"site": "Fe2", "mean": 3.66, "tensor": [[3.21, 0.27, -0.54], [0.34, 3.67, 0.1], [-0.31, -0.21, 4.12]]}, {"site": "Fe3", "mean": 3.79, "tensor": [[3.65, 0.65, -0.62], [1.07, 3.61, 0.49], [-0.33, 0.31, 4.09]]}, {"site": "Fe4", "mean": 3.7, "tensor": [[2.89, 0.94, 0.04], [0.31, 4.37, -0.33], [0.1, -0.15, 3.85]]}, {"site": "Fe5", "mean": 2.39, "tensor": [[2.03, -0.32, 0.11], [0.02, 2.46, 0.39], [0.33, 0.32, 2.67]]}, {"site": "As1", "mean": 2.97, "tensor": [[2.9, 0.19, -0.32], [0.24, 3.11, 0.13], [-0.78, 0.71, 2.9]]}, {"site": "As2", "mean": 2.9, "tensor": [[3.76, -0.1, 0.05], [0.49, 1.88, 0.07], [-0.18, 0.22, 3.04]]}, {"site": "As3", "mean": 2.82, "tensor": [[2.95, 0.59, 0.01], [0.91, 2.92, -0.26], [0.18, -0.55, 2.6]]}, {"site": "As4", "mean": 2.53, "tensor": [[2.01, 0.61, 0.1], [0.19, 3.3, -0.12], [-0.22, 0.07, 2.27]]}, {"site": "As5", "mean": 2.76, "tensor": [[2.09, -0.28, 0.09], [-0.55, 2.95, 0.03], [0.5, -0.09, 3.26]]}, {"site": "O1", "mean": -2.13, "tensor": [[-1.98, 0.06, -0.65], [-0.38, -1.7, 0.42], [-0.63, 1.23, -2.7]]}, {"site": "O2", "mean": -1.97, "tensor": [[-1.17, 0.03, -0.36], [0.07, -1.29, -0.75], [-0.31, -0.8, -3.47]]}, {"site": "O3", "mean": -2.16, "tensor": [[-2.99, -0.43, -0.2], [-0.85, -1.78, -0.74], [0.57, -0.79, -1.72]]}, {"site": "O4", "mean": -2.21, "tensor": [[-1.05, -0.3, 0.12], [0.29, -3.24, 0.7], [-0.11, 0.23, -2.35]]}, {"site": "O5", "mean": -2.24, "tensor": [[-1.46, -0.68, 0.13], [-0.43, -3.28, -0.03], [0.15, 0.78, -1.98]]}, {"site": "O6", "mean": -1.99, "tensor": [[-2.33, 0.25, 0.29], [-0.19, -1.66, -0.53], [0.61, -1.16, -1.99]]}, {"site": "O7", "mean": -2.26, "tensor": [[-2.03, -0.24, -0.33], [-0.03, -1.61, 0.38], [-1.16, 0.18, -3.15]]}, {"site": "O8", "mean": -1.98, "tensor": [[-1.28, -0.16, 0.63], [0.11, -2.27, 0.37], [0.15, 0.17, -2.38]]}, {"site": "O9", "mean": -2.13, "tensor": [[-2.71, -0.65, 0.13], [-0.82, -2.59, 0.58], [0.22, 0.62, -1.09]]}, {"site": "O10", "mean": -2.17, "tensor": [[-2.72, -0.24, 0.7], [-0.82, -1.57, 0.01], [0.29, -0.19, -2.21]]}, {"site": "O11", "mean": -2.11, "tensor": [[-1.45, 0.26, 0.35], [0.75, -2.56, 0.1], [0.51, -0.43, -2.32]]}, {"site": "O12", "mean": -2.05, "tensor": [[-1.89, 0.53, 0.36], [1.08, -2.27, -0.26], [0.62, -0.26, -1.98]]}, {"site": "O13", "mean": -2.14, "tensor": [[-2.73, -1.05, -0.22], [-1.59, -2.24, -0.7], [-0.1, -0.21, -1.44]]}]}, "structure": {"cell": {"a": 9.02, "b": 9.176, "c": 9.186, "alpha": 94.14, "beta": 115.94, "gamma": 112.76}, "sites": [["Fe", "1a", 0, 0, 0], ["Fe", "1b", 0, 0, 0.5], ["Fe", "2i", 0.2669, 0.2016, 0.3827], ["Fe", "2i", 0.3494, 0.3835, 0.8035], ["Fe", "2i", 0.4688, 0.218, 0.106], ["As", "2i", 0.1007, 0.7962, 0.3008], ["As", "2i", 0.1609, 0.8379, 0.8317], ["As", "2i", 0.2138, 0.4303, 0.0968], ["As", "2i", 0.2962, 0.5506, 0.5399], ["As", "2i", 0.4681, 0.0964, 0.7383], ["O", "2i", 0.0052, 0.1493, 0.3546], ["O", "2i", 0.0186, 0.3665, 0.8914], ["O", "2i", 0.0936, 0.2059, 0.6855], ["O", "2i", 0.1399, 0.9697, 0.2219], ["O", "2i", 0.1435, 0.2388, 0.1479], ["O", "2i", 0.2186, 0.0207, 0.9709], ["O", "2i", 0.2632, 0.0658, 0.5514], ["O", "2i", 0.2923, 0.5656, 0.7341], ["O", "2i", 0.3658, 0.9177, 0.8006], ["O", "2i", 0.3724, 0.4105, 0.0378], ["O", "2i", 0.376, 0.3964, 0.5818], ["O", "2i", 0.4739, 0.2441, 0.8761], ["O", "2i", 0.4908, 0.2651, 0.3709]], "relaxed_in": "r²SCAN+U (U = 2.5 eV on Fe)", "starting_structure": "a measured one from the Crystallography Open Database"}, "ground_state": {"method": "r²SCAN+U", "program": "dft", "energy_above_hull_meV_per_atom": 0, "magnetic_order": "ferrimagnetic", "kind_of_order_is_decided_in_this_method": false}, "notes_on_the_results": {"notes": ["Where the gap without exact exchange is narrow or closed, as it is here, HSE06's electronic permittivity can be far off.", "The remaining notes are on the crystal's structure and ground state.", "The magnetic order is undecided, since the lowest states are too close to rank with confidence."]}, "run_times": {"this_property": ["HSE06 single point (44 atoms, 3×3×3 k-mesh, spin-polarised): 3.0 h on 16 vCPUs (Intel Xeon).", "HSE06 DFPT permittivity and Born charges with their ground state (44 atoms, 3×3×3 k-mesh, further k-points of its own for the field's response, spin-polarised): 2.5 h on 32 vCPUs (Intel Xeon).", "Together these used 128 vCPU-hours."]}}